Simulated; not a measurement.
{"formula": "GdAgTe2", "space_group": "P-42_1m", "property": "band gap and magnetic moments under pressure", "method": {"name": "r²SCAN+rVV10, from cells of slightly less and more volume with the shape and atoms relaxed, at 0 K", "program": "dft", "known_error": "In our tests of r²SCAN on nine mostly stiff crystals without moments, the gap's dE/d ln V was on average 1.0 eV from the measured one and its dE/dP 7 meV per GPa, though a soft crystal's error per GPa can be many times that, and those tests say nothing of a magnet's slopes."}, "notes": ["The slopes leave out spin–orbit coupling, which can change them.", "The remaining notes are on the crystal's structure and ground state.", "Without spin–orbit coupling, a narrow gap in r²SCAN+rVV10 of a compound of Sb, Te, Hg or Tl can be too wide as well as too narrow.", "r²SCAN+rVV10 can choose the wrong magnetic order, or give one to a crystal that really has none."], "structure": {"cell": {"a": 7.147, "c": 4.668}, "sites": [["Ag", "2a", 0, 0, 0], ["Gd", "2c", 0, 0.5, 0.1997], ["Te", "4e", 0.2029, 0.7029, 0.7136]], "relaxed_in": "r²SCAN+rVV10", "starting_structure": "a calculated one, made by putting other elements into a structure from the Materials Project or the Crystallography Open Database and relaxing it with the learned potential PET-OMat"}, "values": {"gap_slope_with_pressure_meV_per_GPa": -32.9, "gap_slope_with_log_volume_eV": 1.48, "least_direct_gap_slope_with_log_volume_eV": 1.44, "log_moment_slope_with_log_volume": 0.0, "hydrostatic_bulk_modulus_GPa": 44.9}, "ground_state": {"method": "r²SCAN+rVV10", "program": "dft", "energy_above_hull_meV_per_atom": 1, "band_gap_eV": 1.1, "band_gap_with_spin_orbit_eV": 1.1, "magnetic_order": "antiferromagnetic"}, "notes_on_the_results": {"notes": ["With 2% less and more volume (steps of 0.02 in ln V), and the shape and atoms relaxed, in the same magnetic order, the pressure changes by +0.93 and −0.87 GPa, which is a bulk modulus of 44.9 GPa. Each 1% of volume changes a by 0.32% and c by 0.35%.", "The r²SCAN+rVV10 gap changes by −32 meV when squeezed and by +27 meV when stretched, so dE/d ln V is 1.48 eV and dE/dP is −32.9 meV per GPa.", "The least direct gap changes by −32 meV when squeezed and by +26 meV when stretched, so its dE/d ln V is 1.44 eV and its dE/dP is −32.0 meV per GPa.", "The integral of the spin density's size, which is 1.80 μB per atom, changes by +0.01% when squeezed and by 0.00% when stretched, so d ln m/d ln V is 0.00."]}, "run_times": {"this_property": ["r²SCAN+rVV10 relaxation in a fixed cell, 7 runs (16 atoms, 90 k-points, spin-polarised): from 72 s (4 steps) to 2.6 min (5 steps) on 16 vCPUs (Intel Xeon), summing to 13 min.", "r²SCAN+rVV10 single point with band energies, 3 runs (16 atoms, 90 k-points, spin-polarised): from 70 s (bands at 33 k-points) to 82 s (bands at 46 k-points) on 16 vCPUs (Intel Xeon), summing to 3.7 min.", "Together these used 4.4 vCPU-hours."]}}